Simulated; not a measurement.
{"material": "amorphous In₅₀Sn₂₄Zn₁₇Al₉ oxide", "family": "amorphous oxide semiconductors", "design": {"base": "In", "second": "Zn", "second_percent": 17, "third": "Sn", "third_percent": 24, "fourth": "Al", "fourth_percent": 9}, "nominal_atomic_percent": {"Al": 3.55, "In": 19.72, "O": 60.55, "Sn": 9.47, "Zn": 6.71}, "method": "The learned potential PET-MAD-S 1.6 cooled 6 melts of about 99 atoms (starting temperature 3400 to 4100 K) at 76 to 89 K/ps, with its pressure corrected to DFT's, to 45% of their starting temperature, and then to 300 K in a few ps. r²SCAN+rVV10 then relaxed each glass's atoms and volume at 0 K. Springs kept the hot anions from pairing. So fast a quench leaves more disorder than a real glass has, and the composition may really crystallise or unmix. VASP then calculated the cells in r²SCAN+rVV10 at one k-point, without spin. A cell counts as relaxed if no force is over 0.15 eV/Å. A learned potential proposes how the ions follow a strain or a field, and directions in which it slides are pinned. That can leave one cell's modulus a fifth too high. The moduli are Voigt's averages, an upper bound. Neighbours are counted within 1.32 times the cation's usual distance to its three nearest anions, and their means are over the cations. The mean bond length averages each kind of bond's median. The formation energy is from the elements' crystals and molecules, whose runs had their own cutoff and k-meshes, with no correction. The electrons' responses are plain r²SCAN's. ε∞ is from our DFT code, by perturbation theory on a 3×3×3 mesh, with the cells as VASP had relaxed them. The ions' part of κ is VASP's, with Born charges from a finite field at one k-point. The spectrum is VASP's, of independent electrons on a 3×3×3 mesh, with the empty bands raised by HSE06's shift. Tauc's line is fitted where α is 30,000 to 200,000 per cm, and no gap is given where it ends well below the cells' lowest transitions. The index is at 633 nm, from our DFT code's ε∞, with that spectrum's dispersion.", "check_against_measurements": {"summary": "Against measurements on dense films and bulk glasses of oxides and oxynitrides, this method's mean error, and its root-mean-square error in a change, were: density 1% low and 5% (45 cases); Young's modulus 18% low and 21% (29 cases); index 1% high and 3% (34 cases); dielectric constant κ 3% low and 37% (76 cases); Tauc gap 13% low and 23% (31 cases, and 1 with no value). Over amorphous materials of all sorts, they were 1% high and 2% for 50 bond lengths, and 1% high and 13% for 53 coordination numbers. No formation energy or thermal conductivity was compared. Those cases had ε∞ from VASP's finite field at one k-point, so the index and κ with our DFT code's ε∞ haven't been compared with measurements.", "properties": {"density": {"bar": "met", "least_change_taken_as_resolved": "12%"}, "Young's modulus": {"bar": "missed, with an error in a change of 21% (23% among films), against a bar of 11% and 64% for predicting no change", "least_change_taken_as_resolved": "26%"}, "refractive index": {"bar": "missed, with an error in a change of 4.1% among films, against a bar of 3.5% and 19% for predicting no change", "least_change_taken_as_resolved": "7%"}, "dielectric constant κ": {"bar": "missed, with an error in a change of 37% (45% among films), against a bar of 15% and 90% for predicting no change", "least_change_taken_as_resolved": "57%"}, "mean bond length": {"bar": "missed, with an error in a change of 2.7% among films, against a bar of 2% and 22% for predicting no change", "least_change_taken_as_resolved": "4%"}, "mean coordination number": {"bar": "missed, with an error in a change of 13% (15% among films), against a bar of 10% and 69% for predicting no change", "least_change_taken_as_resolved": "17%"}}}, "density_g_per_cm3": {"mean": 6.408, "standard_error": 0.036, "cells": 6}, "youngs_modulus_gpa": {"mean": 108.64, "standard_error": 2.792, "cells": 6}, "refractive_index": {"mean": 2.124, "standard_error": 0.014, "cells": 4}, "static_dielectric_constant": {"mean": 15.325, "standard_error": 0.478, "cells": 4}, "mean_coordination": {"mean": 5.372, "standard_error": 0.023, "cells": 6}, "mean_bond_length_angstrom": {"mean": 2.087, "standard_error": 0.004, "cells": 6}, "formation_energy_ev_per_atom": {"mean": -1.876, "standard_error": 0.007, "cells": 6}, "reuss_lower_bound_on_youngs_modulus_gpa": 99.15, "neighbours": {"Al": {"O": {"number": 4.476, "median_distance_angstrom": 1.792}}, "In": {"O": {"number": 5.607, "median_distance_angstrom": 2.161}}, "O": {"Al": {"number": 0.262, "median_distance_angstrom": 1.792}, "In": {"number": 1.827, "median_distance_angstrom": 2.161}, "Sn": {"number": 0.903, "median_distance_angstrom": 2.068}, "Zn": {"number": 0.51, "median_distance_angstrom": 2.005}}, "Sn": {"O": {"number": 5.786, "median_distance_angstrom": 2.068}}, "Zn": {"O": {"number": 4.575, "median_distance_angstrom": 2.005}}}, "notes_on_the_results": {"remarks": ["HSE06's highest filled and lowest empty levels at Γ, which may be a defect's, lie 2.05, 2.47, 2.35, 2.30 eV apart in the cells. It puts the six levels on each side of the gap 1.14 eV further apart, on average, than r²SCAN does.", "No Tauc gap is given, since the fitted line ends below the cells' lowest transitions.", "The cells' own indices are 2.159, 2.092, 2.128, 2.116, and those cells' mean density is 6.390 g/cm³."]}, "run_times": ["r²SCAN response to a field in our DFT code, 4 runs (97 to 101 atoms): 26 to 34 s each on one H100."]}